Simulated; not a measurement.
{"film": "amorphous In–Ga–Zn oxide (In:Ga:Zn = 2:1:2)", "defect": "one H in an oxygen vacancy", "method": "Plane-wave PAW DFT in VASP 6.6.1, with the potentials In_d, Ga_d_GW, Zn, O and H, at 450 eV, in a periodic amorphous cell of about 72 metal atoms, made self-consistent at the one k-point (¼, ¼, ¼). Each run begins with a rough one in PBEsol, which in a charged cell gives a BRMIX warning, as it starts from neutral atoms. Every run is a single point at a structure that r²SCAN relaxed in our DFT code, in a cell that a learned potential had quenched. A defect's structure is a minimum from a search about one site. It needn't be the lowest there, nor its charge the stable one. The cell has one defect for about 100 O, and a uniform background cancels any charge. Its O are matched to the perfect film's by the least movement, which also names any vacant site, and a distance from the defect is from the nearest of that site and its H. r²SCAN and LAK are meta-GGAs, and HSE06 is a screened hybrid. A quadrupole coupling, as NMR sees it, is C_Q = eQV_zz/h, where V_zz is the largest principal value in size of the electric field gradient at the nucleus, with the atoms at rest and no spin. η is that tensor's asymmetry, from 0 to 1, and near 1 the sign of C_Q means little. Q is 2.85783 for ²H, −25.58 for ¹⁷O, 772 for ¹¹⁵In, 107 for ⁷¹Ga and 122 for ⁶⁷Zn, in mb (Pyykkö, Mol. Phys. 116, 1328, 2018), the last good to 8%. The cores are frozen, so their polarisation is left out. The atoms described are any H, any hydroxyl's O, the nearest metal to any H on metal and, where electrons are trapped, the nearby metal or pair of metals whose spheres gain most s electrons in r²SCAN. Beside an H, those must also match the metals that hold the electrons in our DFT code. If that leaves no O or no metal, the most changed one is added, which is that within 4 Å whose 1s level the defect moves most, up or down. In, Ga and Zn count as bonded to O within 2.65, 2.35 and 2.5 Å, and to H within 2.45, 2.2 and 2.25, and H to O within 1.3.", "film's_making": "The film is modelled by 7 cubic, periodic and stoichiometric cells of 161 atoms, with no surface and no hydrogen of their own. A learned potential cooled each from a melt, at 10 K/ps from 1,900 to 700 K, at no pressure. 1 more of this film's cells was dropped for beginning to crystallise. r²SCAN relaxed the cells to zero pressure, though a cube keeps a shear stress of about 1 GPa, and aged them: it put a vacancy (neutral, and +2) or a proton at each O, or a hydride beside each metal atom, relaxed, undid that and relaxed again, and kept any form that was over 0.04 eV lower with no O–O or metal–metal bond. A wider search can still find lower ones. A sputtered or ALD film isn't made so, and its structure may differ.", "known_errors": "Against PySCF's r²SCAN with all electrons in 11 small molecules, the gradients at In, Ga and Zn were on average 10 to 12% too small with the usual potentials, and 2 to 4% with semicore ones, which free the next s and p shells. With either they were about 4% too small at O, and 3% too large at H. In four cells of amorphous InGaZnO₄, semicore potentials raised In's by 10%, Ga's by 9% and Zn's by 4%. No value here is corrected for that. In five defects' cells with the usual potentials, a cutoff of 600 eV or four k-points moved an element's in r²SCAN by under 1% on average. No larger cell was tried, and no second code has repeated a film.", "lab_check": "Against seven measured couplings of Zn, Ga and O in crystalline oxides and hydroxides, r²SCAN's median miss was 20%, which misses our bar of 15%, LAK's 20% and HSE06's 18%. r²SCAN's were 20 to 26% too small at three Ga, 43% at the one Zn, and up to 17% too large at three O. With semicore potentials, which we tried afterwards, its median miss was 18%. We found none at In or H, or in a film.", "series": "Quadrupole couplings: single H atoms in oxygen vacancies in amorphous In–Ga–Zn oxide (In:Ga:Zn = 2:1:2)", "cell": {"name": "cell 3, site 140", "atoms_with_no_defect": "In28 Ga14 Zn28 O91", "side_Å": 12.62, "film's_density_g/cm³": 6.03}, "charge": "+1", "hydrogen_is": "H on metal", "metals_about_the_vacant_site_in_the_perfect_film": "In2Zn2", "atoms_within_4_Å_of_the_defect_or_described_below,_by_their_numbers_in_this_cell,_xyz_in_Å": "the vacant site: -0.12 0.23 0.23; H 160: 0.00 0.00 0.00; Zn 58: 0.44 -1.54 0.61; Zn 47: -1.30 -0.07 -1.13; In 26: 1.37 1.90 0.10; O 93: -2.38 1.21 -0.10; In 23: -1.69 1.27 2.04; O 89: 1.49 -1.94 -1.00; O 157: 0.02 2.47 1.77; O 146: -0.25 -0.16 3.10; O 130: 2.29 0.81 1.74; O 145: 0.42 2.47 -1.71; O 77: -0.86 -2.75 1.31; O 92: -2.70 -1.48 -0.75; O 122: 1.75 -2.01 1.97; Zn 61: 0.17 -2.11 -2.56; O 152: -1.36 -0.89 -2.91; Ga 30: 1.61 -0.38 3.04; O 124: 2.88 1.20 -1.33; Zn 67: 3.14 -0.77 -1.31; O 106: 1.22 0.15 -3.26; Zn 69: -1.43 -1.71 2.83; O 113: -2.90 -0.45 2.26; Zn 46: -3.72 -0.42 0.46; Ga 39: 1.80 1.92 -2.83; Ga 37: -2.86 2.92 -0.67", "nuclei": [{"nucleus": "²H of atom 160", "is": "an H on metal", "neighbours_(and_how_many_O_each_metal_has)": "Zn at 1.72 Å (3 O), Zn at 1.72 Å (3 O), In at 2.34 Å (5 O); nearest O at 2.64 and 2.67 Å", "C_Q_MHz": {"r²SCAN": -0.04, "LAK": -0.041, "HSE06": -0.042}, "η": {"r²SCAN": 0.83, "LAK": 0.82, "HSE06": 0.81}}, {"nucleus": "¹⁷O of atom 157", "is": "the most changed O within 4 Å", "neighbours_(and_how_many_O_each_metal_has)": "Zn at 1.97 Å (4 O), In at 2.11 Å (6 O), In at 2.22 Å (5 O), In at 2.34 Å (6 O)", "from_the_defect_Å": 2.72, "in_the_perfect_film": "Zn at 1.95 Å (4 O), In at 2.11 Å (6 O), In at 2.22 Å (6 O), In at 2.29 Å (6 O)", "moved_from_there_Å": 0.19, "in_the_perfect_film_in_r²SCAN": {"C_Q_MHz": -2.35, "η": 0.44}, "C_Q_MHz": {"r²SCAN": -1.6, "LAK": -1.48, "HSE06": -1.78}, "η": {"r²SCAN": 0.83, "LAK": 0.92, "HSE06": 0.79}}, {"nucleus": "⁶⁷Zn of atom 58", "is": "the nearest metal to an H on metal", "neighbours": "O at 1.92, 1.94 and 1.96 Å; H at 1.72 Å; nearest metal Zn at 2.87 Å", "from_the_defect_Å": 1.72, "in_the_perfect_film": "O at 1.93, 1.93, 1.94 and 1.97 Å; nearest metal Ga at 2.86 Å", "moved_from_there_Å": 0.07, "in_the_perfect_film_in_r²SCAN": {"C_Q_MHz": 16.6, "η": 0.73}, "C_Q_MHz": {"r²SCAN": 21.0, "LAK": 21.3, "HSE06": 21.4}, "η": {"r²SCAN": 0.57, "LAK": 0.57, "HSE06": 0.58}}], "other_atoms_within_4_Å": {"columns": "the atom (and its neighbours), its distance from the defect in Å, C_Q in MHz in the perfect film in r²SCAN, the same here in r²SCAN, LAK and HSE06, and η here in r²SCAN", "rows": ["Zn 47 (3 O and 1 H, was 4 O) 1.72 -25.5 -21.8 -22.1 -22.7 0.77", "In 26 (5 O and 1 H, was 6 O) 2.24 134 -202 -200 -217 0.79", "O 93 (InGaZn2) 2.48 -2.51 -2.11 -1.94 -2.24 0.95", "In 23 (6 O) 2.62 192 217 216 228 0.87", "O 89 (GaZn3) 2.64 2.16 2.10 2.07 -2.14 0.96", "O 146 (In2GaZn) 2.90 -1.92 -1.74 -1.65 -1.85 0.59", "O 130 (In2GaZn) 2.90 3.12 -3.05 -2.94 -3.18 0.91", "O 145 (InGaZn) 3.01 4.62 4.65 4.36 4.90 0.70", "O 77 (InZn3) 3.17 -1.27 1.44 1.43 1.44 0.59", "O 92 (In2Zn2) 3.17 2.37 1.89 1.80 1.99 0.53", "O 122 (GaZn3) 3.31 -1.68 -1.86 -1.78 -1.92 0.32", "Zn 61 (4 O) 3.32 10.7 10.8 11.0 10.9 0.07", "O 152 (InZn3) 3.34 1.87 -1.92 -1.87 -2.02 0.96", "Ga 30 (5 O) 3.36 -12.7 -13.0 -13.2 -13.4 0.56", "O 124 (InGaZn2) 3.39 1.63 1.40 1.33 1.50 0.64", "Zn 67 (4 O) 3.49 8.4 -9.1 -9.2 -9.5 0.99", "O 106 (Ga2Zn) 3.49 3.78 3.79 3.59 3.91 0.34", "Zn 69 (4 O) 3.50 19.8 17.0 17.4 17.4 0.63", "O 113 (In2Zn2) 3.51 -1.48 -1.07 -1.03 -1.12 0.88", "Zn 46 (4 O) 3.67 -25.9 30.5 31.0 30.9 0.80", "Ga 39 (5 O) 3.86 -11.0 11.7 11.7 12.0 0.67", "Ga 37 (4 O) 3.94 -11.2 -9.1 -9.1 -9.5 0.60"]}, "run_times": ["r²SCAN ground state, with core levels and field gradients, in VASP, 2 runs (161 atoms): 564 to 680 s each on 16 vCPUs (AMD EPYC).", "LAK ground state, with core levels and field gradients, in VASP (161 atoms): 623 s on 16 vCPUs (AMD EPYC).", "HSE06 ground state, with core levels and field gradients, in VASP (161 atoms): 2,646 s on 16 vCPUs (AMD EPYC)."]}